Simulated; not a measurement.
{"formula": "VMoRhPt", "space_group": "Pmmm", "property": "electric field gradients and quadrupole couplings", "method": {"name": "r²SCAN", "program": "dft", "known_error": "These runs use's own PAW data, which differ from the ground state's."}, "notes": ["The gradients are for atoms at rest. Vzz is the tensor's principal value of largest size. A coupling is the size of eQVzz/h, for the isotope's tabulated quadrupole moment Q (Stone, IAEA, INDC(NDS)-0833, 2021).", "Spin–orbit coupling is left out, which can move the gradients at and beside Pt. In our tests it moved some heavy elements' by next to nothing, and Bi's in Bi₂Se₃ by over half.", "We haven't compared a gradient at Pt with measurement, so the known error doesn't cover it."], "caution": "Some of these results are doubtful; see the notes after them.", "structure": {"cell": {"a": 3.793, "b": 3.848, "c": 3.903}, "sites": [["V", "1a", 0, 0, 0], ["Mo", "1f", 0.5, 0.5, 0], ["Rh", "1g", 0, 0.5, 0.5], ["Pt", "1d", 0.5, 0, 0.5]], "relaxed_in": "r²SCAN", "starting_structure": "a calculated one from the Alexandria database"}, "values": {"sites": {"V": {"Vzz_1e21_V_per_m2": 2.21, "asymmetry": 0.02, "isotope": "51V", "quadrupole_coupling_size_MHz": 2.78, "highest_NQR_line_MHz": 0.597}, "Mo": {"Vzz_1e21_V_per_m2": -1.14, "asymmetry": 0.86, "isotope": "95Mo", "quadrupole_coupling_size_MHz": 0.608, "highest_NQR_line_MHz": 0.165}, "Rh": {"Vzz_1e21_V_per_m2": 0.37, "asymmetry": 0.28}, "Pt": {"Vzz_1e21_V_per_m2": 2.65, "asymmetry": 0.0, "Vzz_axis": "along a"}}}, "ground_state": {"method": "r²SCAN", "program": "dft", "energy_above_hull_meV_per_atom": 31, "magnetic_order": "none"}, "notes_on_the_results": {"notes": ["By Löwdin's projections in the DFT code, Pt's d orbitals hold 8.79 electrons, and dxy + dx²−y² − (dxz + dyz)/2 − dz² is −0.04, with z along the axis of Vzz. These counts move charge from anions to cations, so they compare only between sites with like neighbours, and to about 0.03 electron. A positive imbalance makes Vzz more positive, but uneven p orbitals, which aren't counted, often outweigh it.", "The gradient at Pt is what is left of large parts that cancel.", "At V, Mo and Rh, a coarser mesh of k-points may change the gradient by up to a quarter, or by 0.04 × 10²¹ V/m² where it is small.", "Where the asymmetry is near 1, Vzz's sign and axis say little."]}, "run_times": {"this_property": ["r²SCAN single point with electric field gradients (4 atoms, 17,640 k-points): 1.9 min on 4 vCPUs (Intel Xeon).", "r²SCAN single point with electric field gradients on a coarser k-mesh as a check (4 atoms, 6,750 k-points): 96 s on 4 vCPUs (Intel Xeon).", "r²SCAN single point (4 atoms, 3,744 k-points): 42 s on 4 vCPUs (AMD EPYC).", "Together these used 17 vCPU-minutes."]}}